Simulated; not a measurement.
{"material": "amorphous SiO₂/largely crystalline HfO₂ with an oxide layer of 75% Zr and 25% Ti", "family": "dipole layers between amorphous silica and largely crystalline hafnia", "design": {"dopant": "Zr", "codopant": "Ti", "share": 25}, "added_cations_1e14_per_cm2": {"Ti": 1.81, "Zr": 5.44}, "method": "Learned potentials made this structure. NEP89 quenched the two films, and PET-MAD relaxed them, and then, with every mass set to 25 u, melted the middle of the stack at 5000 K, held it at 3200 K for 4.5 ps, cooled it to 1400 K in 9 ps and then to 100 K, and relaxed it. r²SCAN at 500 eV (PAW, Γ point, dipole correction) then relaxed it for up to 12 steps, towards 0.12 eV/Å. Atoms tagged 0 stayed where the potentials put them, and those tagged 2 moved as one body. The undoped stacks' and crystalline oxides' values were calculated beforehand in the DFT code, with the same PAW files. A threshold shift is the vacuum step of a blank, which is the same stack with a layer of HfO₂, less this stack's.", "check_against_measurements": "This method missed its check: for six elements, differences between mean shifts were 0.32 V off, where 0.25 was allowed and predicting no change gives 0.44. That supports a large change's direction, and not its size. The other quantities are unchecked. Measured with Ti alone, in other stacks: about +0.25 V for 1 nm of its oxide (Maeng et al., Applied Physics Letters 96, 082905, 2010). No measured shift was compared for Zr.", "limits": "There is no silicon channel, gate metal or fixed charge, and the layer was put at the interface by hand. The potentials have no explicit long-range electrostatics. PET-MAD's energies favour large dipoles more than r²SCAN's do, so it probably exaggerates differences between layers. The slab's free faces can set its gap. The melt's height is fixed by an assumed volume for each oxide, which the added thickness mostly repeats.", "note": "This is one small glass. Its step scatters from glass to glass by 0.6 to 1.2 V, depending on the layer, so only the mean of many is a prediction. A state's shares are as the DFT code divides it among the atoms, and another division would give other shares.", "zero_of_the_shifts": "The blank only adds HfO₂ to HfO₂, which should shift nothing, yet its vacuum step lies 0.26 ± 0.05 V from that of the stack with no layer, for an unknown cause. So the zero of these shifts is unsure by about that much, and those from the blank were mostly more negative than the measured ones. This layer's mean shift is negative from the blank and positive from the stack with no layer, so the calculation doesn't show which way it moves a threshold.", "threshold_shift_of_all_cells_V": {"mean": -0.047, "standard_error": 0.061, "cells": 127, "mean_from_the_stack_with_no_layer": 0.218}, "r2SCAN": {"vacuum_step_hafnia_less_silica_eV": -1.857, "slab_gap_eV": 3.098, "highest_filled_state_shares": {"O": 0.96, "Si": 0.04, "Hf": 0.0, "Ti": 0.0, "Zr": 0.0}, "lowest_empty_state_shares": {"O": 0.22, "Si": 0.01, "Hf": 0.02, "Ti": 0.72, "Zr": 0.04}, "threshold_shift_V": 0.906, "largest_force_left_eV_per_angstrom": 0.066, "dopants": {"Ti": {"effective_coordination_number": 4.13, "oxygen_bond_angstrom": 1.868, "share_of_its_oxygens_on_Si": 0.5, "share_of_its_oxygens_on_Hf": 0.25}, "Zr": {"effective_coordination_number": 5.79, "oxygen_bond_angstrom": 2.107, "share_of_its_oxygens_on_Si": 0.38, "share_of_its_oxygens_on_Hf": 0.62}}, "Si_O_Si_bridges": 41, "oxygens_on_one_Si": 15, "O_O_bonds": 0}, "structure_from_the_learned_potentials": {"cell_angstrom": [10.5, 10.5, 29.0], "elements": "O O O O Si O O Si O O O Si O O Si O O Si O O O O O O O O O O Si O Si O Si O O Si O Si O O O O Si O Si O O Si O O Si Si Si O O Si O O O O O Si Si O Si Si O Si Si Si O O O O O O O O O O Hf Hf Hf Hf Hf O Hf O O Hf Hf O O O O O O O O Hf O O O Hf Hf O Hf O O Hf Hf O Hf O O Hf O O O O O O Hf O O Hf Hf Hf O O Hf Hf Hf O Hf O O O O O O O O O O O O O O O Ti O O Zr O Zr O Zr O O Zr O Ti O O Zr O Zr", "tags": "010000101011000010001100101101100111011101101010101010001111111000110110212121212221211122121222221122121221111222212111122112112111222211111221111111111111111111111111", "positions_angstrom": [[1.927, 1.31, 7.691], [9.171, 6.96, 15.552], [3.949, 4.829, 5.919], [0.362, 1.265, 5.57], [1.901, 1.433, 6.058], [4.692, 8.739, 5.435], [0.802, 8.382, 17.665], [2.369, 4.428, 6.049], [2.003, 0.391, 13.993], [0.579, 6.617, 7.493], [9.973, 7.002, 13.054], [4.397, 0.826, 10.796], [9.398, 4.539, 7.27], [5.057, 4.369, 8.12], [8.849, 8.543, 6.115], [2.846, 0.21, 5.543], [3.68, 8.76, 14.001], [0.757, 1.27, 8.807], [10.086, 7.746, 5.394], [2.122, 8.178, 5.914], [1.232, 8.696, 12.062], [2.385, 4.113, 11.486], [7.41, 8.107, 5.482], [7.438, 3.297, 8.496], [5.757, 1.305, 11.544], [5.612, 6.641, 6.729], [5.26, 7.978, 9.646], [3.694, 10.373, 11.928], [5.364, 5.053, 6.689], [1.519, 3.293, 14.13], [1.008, 1.751, 13.795], [6.166, 9.104, 7.553], [8.04, 3.655, 7.019], [3.338, 1.95, 10.389], [9.912, 5.845, 9.314], [9.319, 7.437, 9.131], [9.86, 1.13, 8.002], [3.468, 10.323, 13.506], [3.254, 4.434, 15.381], [0.899, 2.655, 9.69], [2.357, 2.89, 5.496], [7.998, 7.772, 10.044], [1.006, 7.504, 13.155], [6.804, 4.389, 6.208], [1.969, 2.665, 10.944], [1.598, 4.3, 7.505], [2.085, 6.321, 13.221], [5.981, 8.136, 6.246], [9.578, 10.14, 11.906], [1.528, 5.65, 5.295], [9.003, 0.181, 13.333], [9.491, 1.085, 6.415], [6.314, 4.275, 9.184], [8.904, 10.156, 5.964], [3.611, 9.394, 7.741], [0.962, 7.053, 5.976], [1.327, 1.809, 12.155], [6.829, 5.814, 9.104], [8.065, 5.26, 13.731], [0.924, 0.115, 9.97], [6.051, 3.922, 10.718], [0.267, 9.487, 10.961], [6.549, 7.059, 10.11], [8.875, 8.168, 7.689], [4.966, 9.235, 8.632], [0.256, 5.11, 8.008], [10.398, 8.359, 9.892], [8.667, 6.755, 13.982], [3.306, 9.262, 6.142], [2.769, 8.32, 15.262], [4.955, 0.068, 9.515], [8.444, 2.309, 6.195], [2.528, 6.812, 23.643], [4.211, 9.776, 18.456], [2.524, 1.563, 23.646], [0.29, 5.81, 18.945], [6.026, 9.252, 23.702], [2.722, 9.668, 16.185], [4.273, 1.603, 21.692], [4.734, 3.223, 13.095], [9.526, 5.441, 22.172], [4.276, 2.856, 23.276], [0.777, 8.105, 23.274], [4.714, 5.78, 15.854], [7.775, 8.105, 23.273], [9.796, 4.28, 15.629], [4.328, 8.366, 19.874], [8.091, 1.668, 18.748], [7.775, 1.605, 21.691], [0.776, 2.855, 23.274], [1.01, 3.924, 19.644], [2.527, 9.253, 23.705], [2.518, 5.37, 20.114], [0.778, 4.326, 21.886], [0.772, 1.604, 21.69], [2.526, 4.004, 23.703], [9.525, 6.809, 23.644], [7.773, 6.855, 21.689], [2.857, 2.854, 19.667], [9.504, 1.68, 17.331], [6.024, 6.812, 23.644], [9.526, 4.001, 23.697], [2.61, 4.596, 17.849], [2.528, 0.191, 22.177], [0.893, 9.606, 19.381], [6.026, 1.563, 23.646], [6.026, 5.442, 22.173], [9.438, 9.933, 19.935], [9.545, 3.749, 20.22], [6.564, 6.445, 18.364], [2.05, 6.621, 18.244], [7.776, 9.578, 21.886], [6.026, 0.192, 22.176], [9.527, 9.249, 23.697], [6.027, 4.003, 23.7], [7.619, 3.457, 19.759], [4.274, 6.853, 21.687], [0.982, 5.871, 16.509], [6.138, 5.234, 20.038], [9.038, 10.095, 17.062], [2.311, 8.088, 19.694], [4.276, 4.326, 21.886], [4.276, 8.104, 23.274], [4.302, 6.706, 18.73], [5.562, 2.85, 19.582], [7.776, 2.856, 23.274], [4.243, 4.415, 19.219], [4.186, 1.286, 19.488], [4.276, 9.576, 21.887], [0.277, 3.219, 17.855], [3.086, 4.538, 13.308], [7.584, 9.921, 19.016], [9.528, 0.191, 22.174], [0.78, 9.578, 21.887], [2.526, 5.441, 22.173], [7.776, 4.328, 21.885], [6.013, 0.21, 20.056], [2.504, 0.177, 20.122], [5.372, 4.805, 17.457], [6.532, 9.899, 17.045], [8.004, 4.83, 18.219], [9.526, 1.559, 23.646], [0.775, 6.852, 21.689], [6.38, 8.21, 19.442], [4.917, 5.639, 13.859], [7.428, 0.434, 13.496], [9.548, 9.791, 14.6], [8.318, 7.508, 17.84], [8.198, 2.245, 15.859], [6.297, 6.494, 11.593], [8.764, 3.226, 14.527], [0.561, 1.525, 15.606], [7.558, 7.937, 14.044], [6.267, 4.755, 12.555], [7.262, 3.029, 13.374], [4.623, 0.033, 16.632], [3.276, 7.15, 16.23], [0.517, 9.892, 16.14], [6.205, 7.13, 16.396], [4.284, 1.68, 17.455], [1.43, 3.941, 16.192], [4.657, 0.616, 14.375], [5.966, 1.684, 13.239], [9.763, 1.729, 13.537], [1.229, 8.204, 14.715], [7.799, 8.561, 15.968], [0.701, 0.502, 17.943], [9.562, 5.843, 17.261]]}, "structure_after_r2SCAN": {"cell_angstrom": [10.5, 10.5, 29.0], "elements": "O O O O Si O O Si O O O Si O O Si O O Si O O O O O O O O O O Si O Si O Si O O Si O Si O O O O Si O Si O O Si O O Si Si Si O O Si O O O O O Si Si O Si Si O Si Si Si O O O O O O O O O O Hf Hf Hf Hf Hf O Hf O O Hf Hf O O O O O O O O Hf O O O Hf Hf O Hf O O Hf Hf O Hf O O Hf O O O O O O Hf O O Hf Hf Hf O O Hf Hf Hf O Hf O O O O O O O O O O O O O O O Ti O O Zr O Zr O Zr O O Zr O Ti O O Zr O Zr", "tags": "010000101011000010001100101101100111011101101010101010001111111000110110212121212221211122121222221122121221111222212111122112112111222211111221111111111111111111111111", "positions_angstrom": [[1.927, 1.31, 7.691], [9.152, 7.153, 15.414], [3.949, 4.829, 5.919], [0.362, 1.265, 5.57], [1.901, 1.433, 6.058], [4.692, 8.739, 5.435], [0.788, 8.59, 17.54], [2.369, 4.428, 6.049], [2.0, 0.508, 13.939], [0.579, 6.617, 7.493], [9.996, 7.101, 12.948], [4.414, 0.904, 10.717], [9.398, 4.539, 7.27], [5.057, 4.369, 8.12], [8.849, 8.543, 6.115], [2.846, 0.21, 5.543], [3.688, 8.885, 13.903], [0.757, 1.27, 8.807], [10.086, 7.746, 5.394], [2.122, 8.178, 5.914], [1.262, 8.803, 12.02], [2.416, 4.205, 11.381], [7.41, 8.107, 5.482], [7.438, 3.297, 8.496], [5.769, 1.392, 11.471], [5.612, 6.641, 6.729], [5.259, 7.984, 9.635], [3.672, 10.477, 11.837], [5.364, 5.053, 6.689], [1.534, 3.439, 14.026], [1.022, 1.889, 13.706], [6.166, 9.104, 7.553], [8.04, 3.655, 7.019], [3.371, 2.037, 10.286], [9.928, 5.846, 9.319], [9.347, 7.439, 9.115], [9.86, 1.13, 8.002], [3.46, 10.444, 13.411], [3.27, 4.618, 15.277], [0.886, 2.683, 9.65], [2.357, 2.89, 5.496], [8.028, 7.794, 10.023], [1.024, 7.608, 13.096], [6.804, 4.389, 6.208], [2.007, 2.748, 10.853], [1.598, 4.3, 7.505], [2.099, 6.426, 13.148], [5.981, 8.136, 6.246], [9.572, 10.216, 11.809], [1.528, 5.65, 5.295], [9.026, 0.308, 13.225], [9.491, 1.085, 6.415], [6.325, 4.298, 9.164], [8.904, 10.156, 5.964], [3.611, 9.394, 7.741], [0.962, 7.053, 5.976], [1.401, 1.907, 12.088], [6.85, 5.835, 9.075], [8.065, 5.407, 13.656], [0.97, 0.132, 9.947], [6.038, 3.974, 10.696], [0.274, 9.525, 10.913], [6.578, 7.097, 10.066], [8.875, 8.168, 7.689], [4.966, 9.235, 8.632], [0.256, 5.11, 8.008], [10.429, 8.37, 9.866], [8.663, 6.913, 13.852], [3.306, 9.262, 6.142], [2.781, 8.47, 15.167], [4.981, 0.091, 9.478], [8.444, 2.309, 6.195], [2.556, 7.122, 23.47], [4.238, 10.048, 18.324], [2.552, 1.873, 23.473], [0.307, 6.039, 18.809], [6.054, 9.562, 23.529], [2.757, 9.81, 16.095], [4.301, 1.912, 21.519], [4.763, 3.313, 13.068], [9.554, 5.751, 21.999], [4.304, 3.166, 23.103], [0.805, 8.414, 23.1], [4.746, 5.962, 15.702], [7.803, 8.415, 23.1], [9.8, 4.466, 15.539], [4.351, 8.628, 19.726], [8.113, 1.935, 18.58], [7.803, 1.915, 21.518], [0.804, 3.164, 23.101], [1.045, 4.167, 19.494], [2.554, 9.563, 23.532], [2.548, 5.646, 19.957], [0.805, 4.636, 21.712], [0.8, 1.914, 21.517], [2.554, 4.314, 23.53], [9.552, 7.119, 23.471], [7.801, 7.165, 21.516], [2.897, 3.117, 19.525], [9.541, 1.882, 17.193], [6.052, 7.122, 23.471], [9.554, 4.31, 23.524], [2.616, 4.836, 17.724], [2.556, 0.501, 22.004], [0.92, 9.846, 19.244], [6.054, 1.873, 23.473], [6.054, 5.751, 22.0], [9.462, 10.22, 19.77], [9.573, 3.981, 20.056], [6.575, 6.718, 18.198], [2.074, 6.86, 18.103], [7.803, 9.888, 21.713], [6.054, 0.502, 22.003], [9.554, 9.559, 23.524], [6.054, 4.313, 23.527], [7.647, 3.714, 19.601], [4.302, 7.163, 21.514], [0.986, 6.092, 16.369], [6.16, 5.515, 19.882], [9.046, 10.333, 16.917], [2.348, 8.348, 19.53], [4.304, 4.636, 21.713], [4.303, 8.413, 23.101], [4.335, 6.968, 18.586], [5.593, 3.119, 19.419], [7.804, 3.166, 23.101], [4.275, 4.68, 19.078], [4.22, 1.553, 19.312], [4.304, 9.886, 21.714], [0.345, 3.392, 17.732], [3.102, 4.652, 13.198], [7.602, 10.171, 18.836], [9.555, 0.501, 22.001], [0.808, 9.887, 21.714], [2.554, 5.751, 22.0], [7.803, 4.638, 21.712], [6.047, 0.489, 19.887], [2.523, 0.447, 19.955], [5.401, 5.043, 17.321], [6.542, 10.12, 16.887], [8.024, 5.104, 18.078], [9.554, 1.869, 23.473], [0.803, 7.162, 21.516], [6.393, 8.479, 19.281], [4.914, 5.776, 13.72], [7.453, 0.542, 13.436], [9.584, 9.93, 14.492], [8.321, 7.785, 17.675], [8.224, 2.412, 15.71], [6.34, 6.573, 11.558], [8.806, 3.397, 14.402], [0.556, 1.7, 15.477], [7.589, 8.122, 13.876], [6.294, 4.85, 12.493], [7.314, 3.138, 13.254], [4.642, 0.253, 16.491], [3.293, 7.296, 16.12], [0.556, 10.083, 16.01], [6.201, 7.367, 16.231], [4.323, 1.924, 17.284], [1.438, 4.167, 16.074], [4.656, 0.743, 14.257], [5.997, 1.796, 13.157], [9.786, 1.852, 13.402], [1.244, 8.336, 14.632], [7.817, 8.796, 15.793], [0.743, 0.7, 17.788], [9.576, 6.104, 17.133]]}, "run_times": ["melt and quench of 2 cells with the learned potential PET-MAD, 64 runs (168 atoms): 2,771 to 4,837 s each on 4 vCPUs (AMD EPYC, Intel Xeon).", "r²SCAN relaxation, 128 runs (168 atoms): 106 to 725 s each on 16 vCPUs (AMD EPYC, Intel Xeon).", "HSE06 single point, 4 runs (168 atoms): 511 to 561 s each on 16 vCPUs (AMD EPYC)."]}